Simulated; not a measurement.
{"formula": "Cu2NiSiO5", "space_group": "C2/m", "property": "surface energy and band edges", "of": {"face": "(1 1 0)", "terminations": ["Cu, with O at 0.18 Å, O at 0.30 Å, NiSi at 1.14 Å and CuO2 at 1.90 Å beneath it as cut", "O, with O at 0.13 Å, NiSi at 0.96 Å and O at 1.63 Å beneath it as cut"]}, "method": {"name": "r²SCAN+U (U = 2.4 eV on Ni) on a slab", "program": "dft"}, "notes": ["The cut breaks 9.8 Cu–O (1.88 to 2.14 Å) and 4.9 Ni–O (2.04 to 2.05 Å) bonds per nm², for the two new faces together.", "The slab's two sides differ, so its energy and stress are their means, and any pair of numbers is in the order of the terminations.", "With a U, the d or f electrons at a face may have several states, and no other was sought.", "The slab is bare and stoichiometric. A learned potential (PET-OMat) chose its cut.", "The remaining notes are on the crystal's structure and ground state.", "r²SCAN binds monovalent Cu in oxides too weakly against divalent Cu and the metal, by about 0.1 eV for each Cu atom in our test against measurement. So it makes Cu₂O unstable against CuO and Cu, though the real one is stable.", "r²SCAN+U can choose the wrong magnetic order, or give one to a crystal that really has none."], "caution": "Some of these results are doubtful; see the notes after them.", "structure": {"cell": {"a": 9.343, "b": 6.249, "c": 7.91, "beta": 118.78}, "sites": [["Cu", "4e", 0.25, 0.25, 0], ["Cu", "4i", 0.1122, 0, 0.1997], ["Ni", "4h", 0, 0.2624, 0.5], ["Si", "4i", 0.2719, 0, 0.648], ["O", "4i", 0.1048, 0, 0.4335], ["O", "4i", 0.1288, 0, 0.9702], ["O", "4i", 0.4353, 0, 0.6276], ["O", "8j", 0.2433, 0.2174, 0.7447]], "relaxed_in": "r²SCAN+U (U = 2.4 eV on Ni)", "starting_structure": "a calculated one from the Open Quantum Materials Database", "slab": {"atoms": 180, "thickness_A": 24.8, "surface_cell": {"a": 7.91, "b": 10.85, "gamma": 108.3}}}, "values": {"mean_surface_energy_J_per_m2": null, "ionisation_energy_eV": null, "electron_affinity_eV": null}, "ground_state": {"method": "r²SCAN+U", "program": "dft", "energy_above_hull_meV_per_atom": 42, "magnetic_order": "antiferromagnetic"}, "notes_on_the_results": {"notes": ["Those differ slightly, which adds to the error of any difference between the runs, and can by itself fail a check.", "As cut, the slab has an electric field inside, from a polar cut or from charge that passes between its sides, and it wasn't relaxed. Another termination of this face needn't have one. Such a field tilts a slab's levels, and makes its energy depend on its thickness. So its figures are unreliable, and none is given as a value.", "The remaining notes are on the crystal's structure and ground state.", "In its magnetic order, a distortion shifts atoms by up to 0.02 Å, which is averaged out in the structure that is given.", "The crystal has moments on Cu, which has no U, and in our tests on such compounds the gap in r²SCAN+U was typically a third of HSE06's."], "on_the_method": {"known_error": "None applies, since it gives no value."}}, "run_times": {"this_property": ["The learned potential PET-OMat, first guess at the structure, which DFT may not use (36 atoms): 17 s on 4 vCPUs (AMD EPYC).", "The learned potential PET-OMat, screening and relaxations of candidate slabs, 6 runs: from 10 s (at most 96 atoms) to 16 min (at most 200 atoms, 10 faces) on 16 vCPUs (AMD EPYC), summing to 29 min.", "r²SCAN+U single point, 22 runs (spin-polarised): from 32 s (36 atoms, 48 k-points) to 14 min (180 atoms, 12 k-points, cell with vacuum) on 16 vCPUs (AMD EPYC), summing to 1.7 h.", "r²SCAN+U relaxation in a fixed cell, 8 runs (spin-polarised, cell with vacuum): from 1.7 min (72 atoms, 6 k-points, 5 steps) to 17 min (180 atoms, 9 k-points, 6 steps) on 16 vCPUs, summing to 67 min.", "r²SCAN+U single point with band energies, 5 runs (spin-polarised): from 25 s (36 atoms, 24 k-points, bands at 1 k-point) to 22 min (180 atoms, 12 k-points, bands at 17 k-points, cell with vacuum) on 16 vCPUs (AMD EPYC), summing to 75 min.", "HSE06 single point with band energies (36 atoms, 24 k-points, bands at 4 k-points, spin-polarised): 2.4 min on 32 vCPUs (AMD EPYC).", "HSE06 single point, 4 runs (spin-polarised, cell with vacuum): from 7.1 min (72 atoms, 6 k-points) to 23 min (108 atoms, 6 k-points) on 16 vCPUs (AMD EPYC), summing to 56 min.", "r²SCAN+U single point, with its SCF unconverged (180 atoms, 6 k-points, spin-polarised, cell with vacuum): 2.3 h on 32 vCPUs (AMD EPYC).", "r²SCAN+U single point (180 atoms, 6 k-points, spin-polarised, cell with vacuum): 11 h on 32 vCPUs (AMD EPYC).", "Together these used 521 vCPU-hours.", "These runs were for 5 cuts of its faces together."]}}